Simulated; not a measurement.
{"formula": "Ni4Rh3Zn", "space_group": "I4/mmm", "property": "magnetocrystalline anisotropy and orbital moments", "method": {"name": "r²SCAN with spin–orbit coupling, in the projected form, by second variation, summed by tetrahedra, without the spins' canting", "program": "dft", "known_error": "On 20 ferromagnetic metals in our tests, given their measured structures and orders, it had the measured easy direction for 16 and the anisotropy constant within a factor of two for 10, but another order can reverse its sign. r²SCAN has no unique form for spins that can tilt. On 60 random magnets with small cells, in the DFT code but with smearing, older PAW data and coarser k-meshes, the spin–orbit part in its multicollinear form, which we trust less, differed from the projected form's by a median of 21%, and had the other sign for 6."}, "notes": ["The anisotropy field is 2K/M, the magnetic hardness is √(K/μ₀M²), and the bound on the energy product is for a coercivity as large as that field.", "The anisotropy is for 0 K, and includes the dipolar energy. We haven't tested the orbital moments against measurements.", "An element's sites are numbered as they come in the structure.", "The remaining notes are on the crystal's structure and ground state.", "r²SCAN can give a metal moments that are too large, or that the real one lacks, and can choose the wrong order."], "caution": "The crystal's structure or ground state is in some doubt; see the notes after the results.", "values": {"anisotropy_constant_MJ_per_m3": 1.54, "anisotropy_energy_meV_per_magnetic_atom": 0.16, "easy_axis": "c", "direction_is_clear_of_the_k_point_error": true, "anisotropy_field_T": 5.9, "magnetic_hardness_parameter": 2.13, "bound_on_the_energy_product_kJ_per_m3": 85, "spin_magnetisation_T": 0.66, "orbital_moments_μB": {"spins along c": {"Ni": 0.063, "Rh1": 0.068, "Rh2": 0.068}, "spins along a": {"Ni": 0.053, "Rh1": 0.057, "Rh2": 0.072}}}, "structure": {"cell": {"a": 3.669, "c": 14.589}, "sites": [["Ni", "8g", 0, 0.5, 0.1261], ["Rh", "2a", 0, 0, 0], ["Rh", "4e", 0, 0, 0.2518], ["Zn", "2b", 0, 0, 0.5]], "relaxed_in": "r²SCAN", "starting_structure": "a calculated one from the Alexandria database"}, "ground_state": {"method": "r²SCAN", "program": "dft", "energy_above_hull_meV_per_atom": 64, "magnetic_order": "ferromagnetic"}, "notes_on_the_results": {"notes": ["Spin–orbit coupling is added to the collinear state by second variation. In r²SCAN the spin moments within atomic spheres are Ni 0.88, Rh1 0.47, Rh2 0.94 μB. The magnetic atoms are taken to be those of Ni and Rh2.", "The easy axis is c. Spins at right angles to it, along a, cost 0.158 meV per magnetic atom more, so K = 1.54 MJ/m³, to within about 0.08 from the k-points and how they are summed.", "In meV per magnetic atom, the energy along a less that along c is made of +0.171 from spin–orbit coupling in second variation with smearing, −0.011 from removing the smearing and −0.002 from the dipolar fields between the atoms (without a sample's shape). Half the change in each element's spin–orbit energy is Ni −0.079, Rh +0.244, Zn −0.004. That splits what two elements cause together equally between them, and would add up to the first part if second order were exact.", "Orbital moments are means over a site's atoms, projected on orthogonalised (Löwdin) atomic orbitals, in second variation, and positive where parallel to the atom's spin.", "The dipolar part is summed over the spin density of the run without spin–orbit coupling. It leaves out each atom's field on itself, taking an atom to be all the points that lie nearest to it.", "In its projected form, r²SCAN sees the spin density only along the direction that is being tested, so a tilt of the spins away from that direction has no exchange field. Symmetry lets the spins cant when they lie along some of these directions. The projected form leaves out the energy of that canting, which can exceed the whole anisotropy, and reverse its sign.", "The finest k-mesh has 4,096 points. The directions' energies are summed on it by tetrahedra, which have no smearing but converge more slowly with the k-mesh. The density, the spin and orbital moments and the elements' shares have a Gaussian smearing of 0.1 eV. The PAW data and the cutoff, of 528 eV, are the defaults of the DFT code.", "The remaining notes are on the crystal's structure and ground state.", "The ground state leaves out spin–orbit coupling, which is strong on Rh, and can change or remove the moments, and with them the order and any gap."]}, "run_times": {"this_property": ["r²SCAN single point (8 atoms, 512 k-points, spin-polarised): 41 s on 4 vCPUs (Intel Xeon).", "NumPy and SciPy, dipolar sum over the spin density: 6 s on 4 vCPUs (Intel Xeon).", "r²SCAN single point with force-theorem magnetic anisotropy, continued from the converged state, 2 runs (8 atoms, 512 k-points, spin-polarised): 1.7 min and 5.8 min (4,096-point k-mesh for the non-self-consistent bands) on 4 vCPUs (Intel Xeon).", "Together these used 33 vCPU-minutes."]}}